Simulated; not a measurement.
{"formula": "MgBeSn2P4", "space_group": "I-4", "property": "dielectric response", "method": {"name": "r²SCAN perturbation theory, at 0 K", "program": "dft", "known_error": "In our tests against measurements, in r²SCAN, electronic permittivities of main-group and closed-shell compounds were typically 4% too high (65 crystals), and static ones under 20 were 4% off (85, mostly measured at room temperature)."}, "notes": ["In our tests on crystals that have gaps under 1.5 eV and no Pb or Bi, the electronic permittivity was up to 40% off.", "The indices and the reflectance, at normal incidence, hold well below the gap and above the vibrations, and the polarisability is by Clausius and Mossotti's relation. A single permittivity is a mean over directions, and the single index and the reflectance follow from the mean electronic permittivity. The principal indices are listed lowest first, and the birefringence is their spread.", "Tensors have x along a and y in the plane of a and b, and a Born tensor is that of the atom at its site's listed position, with a row for each direction of the field. An element's sites are numbered in the structure's order.", "The listed frequencies are harmonic, at Γ and transverse, with each degenerate set given once. Stability away from Γ wasn't calculated.", "The static permittivity is for a cell that keeps its shape, so it leaves out any part from a piezoelectric strain.", "The values leave out spin–orbit coupling.", "The remaining notes are on the crystal's structure and ground state.", "The gap in r²SCAN is typically 20 to 30% too narrow, by our tests."], "caution": "Some of these results are doubtful; see the notes after them.", "values": {"static_permittivity": 11.5, "electronic_permittivity": 9.18, "ionic_permittivity": 2.3, "refractive_index": 3.03, "principal_refractive_indices": [3.028, 3.028, 3.035], "birefringence": 0.007, "reflectance_below_the_gap": 0.254, "electronic_polarisability_Å3_per_formula_unit": 31.2, "static_permittivity_tensor": [[11.4, 0, 0], [0, 11.4, 0], [0, 0, 11.7]], "electronic_permittivity_tensor": [[9.17, 0, 0], [0, 9.17, 0], [0, 0, 9.21]], "born_charges_e": [{"site": "Mg", "mean": 1.81, "tensor": [[1.79, 0.3, 0], [-0.3, 1.79, 0], [0, 0, 1.86]]}, {"site": "Be", "mean": 1.42, "tensor": [[1.53, -0.4, 0], [0.4, 1.53, 0], [0, 0, 1.21]]}, {"site": "Sn1", "mean": 2.51, "tensor": [[2.23, -0.52, 0], [0.52, 2.23, 0], [0, 0, 3.07]]}, {"site": "Sn2", "mean": 2.6, "tensor": [[2.71, 0.5, 0], [-0.5, 2.71, 0], [0, 0, 2.39]]}, {"site": "P", "mean": -2.09, "tensor": [[-1.95, 0.2, 0.04], [0.14, -2.18, -0.09], [-0.11, -0.25, -2.13]]}], "infrared_active_frequencies_cm-1": [96, 125, 142, 161, 274, 301, 329, 332, 356, 394, 477, 520], "permittivity_that_each_adds": [0.01, 0.01, 0.24, 0.14, 0.33, 0.06, 0.13, 0.3, 0.41, 0.1, 0.46, 0.13], "other_optical_frequencies_cm-1": [289, 301, 333], "highest_polar_longitudinal_frequency_cm-1": 532}, "structure": {"cell": {"a": 5.613, "c": 11.34}, "sites": [["Mg", "2a", 0, 0, 0], ["Be", "2c", 0, 0.5, 0.25], ["Sn", "2b", 0, 0, 0.5], ["Sn", "2d", 0, 0.5, 0.75], ["P", "8g", 0.2251, 0.2739, 0.1346]], "relaxed_in": "r²SCAN", "starting_structure": "a calculated one from the Open Quantum Materials Database"}, "ground_state": {"method": "r²SCAN", "program": "dft", "energy_above_hull_meV_per_atom": 30, "magnetic_order": "none"}, "notes_on_the_results": {"notes": ["The k-mesh may be coarse for the vibrations. It wasn't refined further, since a small error in their forces would change the static permittivity by under 4%.", "Of the 2.30 that the ions add to the mean permittivity, 0.46 comes from the vibration at 477 cm⁻¹ (kinetic energy 81% Be and 18% P), 0.41 from that at 356 cm⁻¹ (50% P and 46% Mg) and 0.33 from that at 274 cm⁻¹ (51% P, 29% Sn and 11% Mg). The lowest vibration that adds 0.1 or more is at 142 cm⁻¹ (39% P, 31% Sn and 23% Mg), and adds 0.24. The polar vibrations' mean frequency, weighted by what each adds and taken over inverse squares, is 265 cm⁻¹.", "The lowest optical vibration's kinetic energy is 76% Sn and 19% P, and the highest one's 82% Be and 17% P."]}, "run_times": {"this_property": ["r²SCAN DFPT Γ-point phonons, permittivity and Born charges with their ground state (8 atoms, 75 k-points, further k-points of its own for the field's response): 62 s on 4 vCPUs (Intel Xeon Platinum 8488C)."]}}